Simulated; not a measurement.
{"step": "BH3* → BH2* + H*", "covered_by": "hfac*, 3 in the cell, or 1.7 a nm²", "abbreviations": {"hfac": "hexafluoroacetylacetonate, C5HO2F6"}, "face": "Rh(211)", "about": "Part of a network of reactions for the thermal atomic layer deposition of Rh on itself. The slab was cut from the crystal at rev-vdW-DF2's lattice (a = 3.811 Å), and is 8.4 Å thick, with its lowest 50% of atoms held. It has (111) terraces three atoms wide, between (100) steps. In rev-vdW-DF2's tests of this slab with Cl, CO and an adatom, a finer k-mesh than the energies' moved an energy of adsorption by up to 0.02 eV (1.3%), a wider cell (where the site was the same) by 0.006 eV (0.4%), and more held layers by 0.03 eV (1.7%), where the percentages are of those energies' mean size. The clean slab has no moment in rev-vdW-DF2, but r²SCAN+rVV10 has a magnetic state that is 2 meV an atom lower, which isn't used.", "method": "Plane-wave PAW DFT in our DFT code. rev-vdW-DF2 made the structures and vibrations, from starts that learned potentials proposed, and r²SCAN+rVV10, optB88-vdW and RPBE are single points on those structures. optB88-vdW is close kin to rev-vdW-DF2, so their agreement shows little. RPBE has no dispersion, so it binds large fragments too weakly, to the slab and to each other. A star marks what is adsorbed. Energies are electronic, with no zero-point energy unless they say so. PET-MAD ran with D3 dispersion. The slab is Rh120, with its lowest 60 atoms held, in a cell of 1.78 nm² by 27.5 Å, with a dipole correction. Its k-mesh is 2×2 shifted for structures and 2×2 shifted for energies, which are extrapolated from a Gaussian smearing of 0.2 eV. Each energy had a search for lower electronic states. rev-vdW-DF2's also tested for a magnet, and the other methods have spin only where it found one. In a bond or a structure the slab's atoms are marked (s) and the layer's (l), and z is from the slab's highest atom under the layer alone. Atoms count as bonded within 1.22 times the sum of their covalent radii plus 0.1 Å, and hollows of different stacking aren't told apart. Wavenumbers are with the slab held still, so by the reduced mass the stretch of a bond to one of its atoms is too low, by up to about half where that atom is much the lighter. The layer is held still too, so the stretch of a heavy atom's bond to one of its light atoms can be several times too low. The layer's copies are spectators, and whatever the equation names is added to them. Every structure has that same count, which stay whole on the slab but are arranged anew, and its energy is taken against the layer alone, as its own search arranged it, which needn't be the lowest way. What is added can squeeze the spectators into the rest of a small cell, which can cost more than on a wide face at this coverage. Only a metal atom that is added, bare or in a complex, may bond to spectators, and not if one of its ligands is their like. Any other bond to one counts as another species, and so as another step. Whether such a layer would form, or last at a process's temperature, isn't tested here. Each reactant and product is at its lowest found, in a cell of its own with the whole layer.", "the_layer_alone_in_rev-vdW-DF2": {"copies_by_their_bonds": {"C to 1 Rh (×2); O to 1 Rh (×2)": 3}}, "search": "The learned potential PET-MAD began 18 scans and 40 guesses with the bonds half made, tried tops in 64 further arrangements of the spectators, and refined the lowest. DFT tried 3 of its lowest paths, and a lower one may exist. Moves between sites, of the spectators too, are taken to be faster than the step.", "known_errors": ["Against 15 barriers of small molecules on Ru, Rh, Ir and NiAl, derived from measurements (three are those of functionals that match molecular beams, one of them RPBE), the mean absolute error was 0.41 eV (46% of the mean size) in rev-vdW-DF2, 0.50 (55%) in r²SCAN+rVV10, 0.35 (39%) in optB88-vdW and 0.16 (18%) in RPBE. On average rev-vdW-DF2 put the 7 from the gas 0.56 eV (77%) too low, the 5 splittings on the surface 0.29 eV (31%) too low and the 3 recombinations 0.28 eV (22%) too high. In rev-vdW-DF2, 29 differences between them of over 0.2 eV (0.87 on average) were 58% off, and 86% had the right sign. So rev-vdW-DF2 missed our pass mark (0.2 eV and 25%, with differences under 50% off and 85% right in sign). RPBE met it. Trends between faces are barely tested. No measured case had a halogen, a precursor or a large ligand, or was on Mo or a silicide.", "That check is of clean faces. Among spectators only two values were checked, water's binding among O on Ru and CO's barrier to burning among O on Rh (with 0.44 of a layer, against the measured 0.5), and the mean absolute error was 0.18 eV (20% of the mean size) in rev-vdW-DF2, 0.33 (37%) in r²SCAN+rVV10, 0.18 (21%) in optB88-vdW and 0.27 (30%) in RPBE. These are too few for a pass.", "A lower arrangement may exist. A fragment that is no step's reactant has seldom had such a start.", "Of 161 random states and tops on covered faces, a search twice as long from another seed found one lower by over 0.1 eV for 29 (18%), by 1.12 eV at most, and only a higher one for 25. It found one for 1 of the 2 that had none.", "In 14 random cases with no spin in the narrower cells, VASP's r²SCAN+rVV10 gave the saddles' heights over their two ends within 0.008 eV of this program's on average (1.0% of their mean size), and 0.04 eV at worst."], "outcome": "The top is a saddle that was converged on DFT's forces, with a negative curvature along its mode. DFT relaxations from its two sides gave the structures before and after it. Those could stop at 0.05 eV/Å, so either may be a shelf and no true minimum.", "top_above_the_reactants_eV": {"covered": {"rev-vdW-DF2": 0.26, "r²SCAN+rVV10": 0.27, "optB88-vdW": 0.23, "RPBE": 0.23, "range": "0.04 eV, 16% of their mean size (0.04 eV without RPBE)"}, "clean": {"rev-vdW-DF2": 0.21, "r²SCAN+rVV10": 0.23, "optB88-vdW": 0.18, "RPBE": 0.15}}, "top_above_the_free_molecule_eV": {"covered": {"rev-vdW-DF2": -2.44, "r²SCAN+rVV10": -2.7, "optB88-vdW": -2.26, "RPBE": -1.82, "range": "0.88 eV, 38% of their mean size (0.44 eV without RPBE)", "signs": "agree"}, "clean": {"rev-vdW-DF2": -2.52, "r²SCAN+rVV10": -2.83, "optB88-vdW": -2.33, "RPBE": -2.0}}, "top_above_the_products_eV": {"covered": {"rev-vdW-DF2": 0.59, "r²SCAN+rVV10": 0.68, "optB88-vdW": 0.5, "RPBE": 0.42, "range": "0.26 eV, 47% of their mean size (0.18 eV without RPBE)"}, "clean": {"rev-vdW-DF2": 0.63, "r²SCAN+rVV10": 0.7, "optB88-vdW": 0.53, "RPBE": 0.49}}, "reaction_energy_eV": {"covered": {"rev-vdW-DF2": -0.34, "r²SCAN+rVV10": -0.4, "optB88-vdW": -0.27, "RPBE": -0.19, "range": "0.21 eV, 70% of their mean size (0.13 eV without RPBE)", "signs": "agree"}, "clean": {"rev-vdW-DF2": -0.42, "r²SCAN+rVV10": -0.47, "optB88-vdW": -0.35, "RPBE": -0.34}}, "rise_of_the_top_from_the_clean_face_eV": {"rev-vdW-DF2": 0.09, "r²SCAN+rVV10": 0.13, "optB88-vdW": 0.07, "RPBE": 0.18, "range": "0.11 eV, 94% of their mean size (0.06 eV without RPBE)", "signs": "agree"}, "rates": {"about": "By transition-state theory, at kT/h over the highest in free energy of the top and the two sides, with no tunnelling, diffusion or count of equivalent paths. Where two fragments meet, a constant is per site, and is to be multiplied by both coverages. The adsorbate's atoms vibrate harmonically on a rigid slab, with imaginary modes and those under 50 cm⁻¹ raised to that, which understates the entropy of what is loosely bound. They leave out the layer's own vibrations and the entropy of its arrangements.", "°C": [200, 300, 400], "forward": {"rev-vdW-DF2_zero_point_change_to_the_top_eV": -0.08, "rev-vdW-DF2_prefactor_over_the_top_at_300_°C_per_s": "3.6e+13", "log10_rate_constant_per_s": {"rev-vdW-DF2": [11.5, 12.0, 12.3], "r²SCAN+rVV10": [11.4, 11.8, 12.2], "optB88-vdW": [11.8, 12.2, 12.5], "RPBE": [11.8, 12.2, 12.5], "range": [0.4, 0.4, 0.3], "range_without_RPBE": [0.4, 0.4, 0.3]}}, "backward": {"rev-vdW-DF2_zero_point_change_to_the_top_eV": 0.02, "rev-vdW-DF2_prefactor_over_the_top_at_300_°C_per_s": "1.2e+13", "log10_rate_constant_per_s": {"rev-vdW-DF2": [6.4, 7.6, 8.5], "r²SCAN+rVV10": [5.6, 6.9, 7.9], "optB88-vdW": [7.4, 8.4, 9.2], "RPBE": [8.2, 9.1, 9.8], "range": [2.6, 2.2, 1.9], "range_without_RPBE": [1.8, 1.5, 1.3]}}, "from_the_gas": {"about": "Of an ideal gas that is trapped at every collision, and then either leaves or takes this step, on 15 sites a nm². It assumes a free way to where the path begins, which may be a ready hole in the layer, so the real chance may be orders of magnitude lower.", "collisions_per_site_and_s_at_10_Pa": [22000.0, 20000.0, 18000.0], "log10_chance_per_collision_if_the_way_in_is_free": {"rev-vdW-DF2": [0.0, 0.0, 0.0], "r²SCAN+rVV10": [0.0, 0.0, 0.0], "optB88-vdW": [0.0, 0.0, 0.0], "RPBE": [0.0, 0.0, 0.0], "range": [0.0, 0.0, 0.0], "range_without_RPBE": [0.0, 0.0, 0.0]}}}, "in_rev-vdW-DF2": {"apart": {"BH3*": "B to 3 Rh; H to 1 Rh (×3)", "BH2*": "B to 5 Rh; H to 1 Rh (×2)", "H*": "H to 2 Rh"}, "along_the_path": {"before": {"eV_against_the_top_on_the_structures_mesh": -0.25, "parting_B1–H4_Å": 1.31, "bonded": "B to 3 Rh; H to 1 Rh (×3)"}, "top": {"eV_against_the_top_on_the_structures_mesh": 0.0, "parting_B1–H4_Å": 2.27, "bonded": "B to 3 Rh; H to 1 Rh (×2)"}, "after": {"eV_against_the_top_on_the_structures_mesh": -0.13, "parting_B1–H4_Å": 2.74, "bonded": "B to 3 Rh; H to 1 Rh; H to 3 Rh"}}, "at_the_top": {"bonds_to_the_slab_Å": {"B1–Rh(s)": [2.09, 2.11, 2.18], "H3–Rh(s)": [1.69], "H4–Rh(s)": [1.59]}, "own_bonds_Å": {"B1–H2": 1.2, "B1–H3": 1.4}, "bader_charge_e": 0.08, "bader_charges_e": {"B1": 0.91, "H2": -0.52, "H3": -0.26, "H4": -0.05}, "work_function_eV": {"the_layer_alone": 5.8, "with_it": 5.83}, "wavenumbers_cm-1": "238i 213 252 330 381 473 554 705 1180 1697 1954 2527", "to_the_nearest_spectators_Å": ["H2–F(l) 2.66", "H4–O(l) 2.79", "H4–F(l) 3.00"], "structure_Å": "B1 0.00 0.00 1.11; H2 -0.80 0.02 2.01; H3 1.01 -0.85 1.58; H4 0.59 2.17 1.43; Rh(s) -1.09 -0.24 -0.77; Rh(s) 0.81 1.56 -0.02; Rh(s) 1.34 -1.15 -0.05; F(l) -3.22 -1.05 2.26; O(l) 0.72 4.93 1.81; F(l) 3.00 2.45 3.19"}}, "notes": ["Some of the clean face's values are from a cell of another width."], "doubts": ["The barrier to getting through the layer from the gas has no estimate here, and may be what limits this step."], "run_times": ["a search for a fragment's layers with the learned potential PET-MAD (218 atoms): 7,872 s on 16 vCPUs (AMD EPYC).", "anneals by molecular dynamics, and relaxations with a learned potential, and not DFT (162 atoms): 142 s on one shared H100.", "relaxations with a learned potential, and not DFT (162 atoms): 3 s on one shared H100.", "rev-vdW-DF2 relaxation of a slab in our DFT code, 5 runs (162 atoms): 321 to 962 s each on 16 vCPUs (AMD EPYC, Intel Xeon).", "rev-vdW-DF2 single point on a slab in our DFT code, with a search for lower electronic states, 3 runs (162 to 166 atoms): 86 to 885 s each on 16 vCPUs (AMD EPYC, Intel Xeon).", "a search for a fragment's poses with the learned potential PET-MAD (124 atoms): 237 s on 16 vCPUs (AMD EPYC).", "a search for a step's saddles with the learned potential PET-MAD, 2 runs (124 to 166 atoms): 1,080 to 2,217 s each on 16 vCPUs (AMD EPYC).", "a search for a fragment's poses among spectators with the learned potential PET-MAD (166 atoms): 753 s on 16 vCPUs (AMD EPYC).", "rev-vdW-DF2 search for a saddle and its ends in our DFT code, with the learned potential PET-MAD choosing the steps (166 atoms): 3,942 s on 16 vCPUs (AMD EPYC).", "r²SCAN+rVV10 single point on a slab in our DFT code, with a search for lower electronic states, 2 runs (162 to 166 atoms): 501 to 538 s each on 16 vCPUs (AMD EPYC, Intel Xeon).", "optB88-vdW single point on a slab in our DFT code, with a search for lower electronic states, 2 runs (162 to 166 atoms): 117 to 151 s each on 16 vCPUs (AMD EPYC).", "RPBE single point on a slab in our DFT code, with a search for lower electronic states, 2 runs (162 to 166 atoms): 92 to 106 s each on 16 vCPUs (AMD EPYC).", "rev-vdW-DF2 force constants of an adsorbate by finite differences in our DFT code (166 atoms): 2,303 s on 16 vCPUs (Intel Xeon)."]}